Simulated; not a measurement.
{"formula": "K2SrP4O12", "space_group": "I-4", "property": "surface energy and band edges", "of": {"face": "(2 1 3)", "terminations": ["K, with half a plane of O at 0.19 Å, 2 O at 0.83 Å, PO at 1.27 Å, half a plane of P2O2 at 1.44 Å, Sr at 1.73 Å, O at 1.86 Å, K at 2.37 Å, 2 O at 2.57 Å, P (out of PO) at 2.75 Å and O at 2.92 Å beneath it as cut", "O (out of PO), with K at 0.46 Å, O at 1.11 Å, half a plane of P2O2 at 1.26 Å, O at 2.11 Å, O at 2.20 Å, PO at 2.37 Å, half a plane of O at 2.53 Å and K at 2.84 Å beneath it as cut"]}, "method": {"name": "r²SCAN on a slab", "program": "dft"}, "notes": ["The cut isn't flat, but goes round some atoms.", "The cut breaks 15.2 K–O (2.78 to 3.28 Å) and 5.1 Sr–O (2.50 to 2.69 Å) bonds per nm², for the two new faces together.", "The slab's two sides differ, so its energy and stress are their means, and any pair of numbers is in the order of the terminations.", "The slab is bare and stoichiometric. A learned potential (PET-OMat) chose its cut.", "The remaining notes are on the crystal's structure and ground state.", "The gap in r²SCAN is typically 20 to 30% too narrow, by our tests."], "caution": "Some of these results are doubtful; see the notes after them.", "values": {"mean_surface_energy_J_per_m2": null, "ionisation_energy_eV": null, "electron_affinity_eV": null}, "structure": {"cell": {"a": 7.441, "c": 10.166}, "sites": [["K", "4e", 0, 0, 0.1738], ["Sr", "2c", 0, 0.5, 0.25], ["P", "8g", 0.1585, 0.2193, 0.5338], ["O", "8g", 0.0535, 0.8045, 0.565], ["O", "8g", 0.1135, 0.6926, 0.0416], ["O", "8g", 0.1888, 0.752, 0.337]], "relaxed_in": "r²SCAN", "starting_structure": "a measured one from the Crystallography Open Database", "slab": {"atoms": 152, "thickness_A": 19.0, "surface_cell": {"a": 7.32, "b": 16.58, "gamma": 102.3}}}, "ground_state": {"method": "r²SCAN", "program": "dft", "energy_above_hull_meV_per_atom": 0, "magnetic_order": "none"}, "notes_on_the_results": {"notes": ["As cut, the slab has an electric field inside, from a polar cut or from charge that passes between its sides, and it wasn't relaxed. Another termination of this face needn't have one. Such a field tilts a slab's levels, and makes its energy depend on its thickness. So its figures are unreliable, and none is given as a value."], "on_the_method": {"known_error": "None applies, since it gives no value."}}, "run_times": {"this_property": ["The learned potential PET-OMat, first guess at the structure, which DFT may not use (19 atoms): 12 s on 4 vCPUs (AMD EPYC).", "The learned potential PET-OMat, screening and relaxations of candidate slabs, 4 runs (at most 128 atoms): from 3.3 min (1 face) to 13 min (12 faces) on 16 vCPUs, summing to 25 min.", "r²SCAN single point, 11 runs: from 10 s (19 atoms, 66 k-points) to 3.4 min (152 atoms, 6 k-points, cell with vacuum) on 16 vCPUs (AMD EPYC), summing to 11 min.", "r²SCAN single point, 3 runs (19 atoms): from 16 s (36 k-points) to 19 s (42 k-points) on 4 vCPUs (AMD EPYC), summing to 54 s.", "r²SCAN relaxation in a fixed cell, 4 runs (6 k-points, cell with vacuum): from 41 s (57 atoms, 6 steps) to 76 s (95 atoms, 7 steps) on 16 vCPUs (AMD EPYC), summing to 3.8 min.", "r²SCAN single point with band energies, 2 runs (95 atoms, 6 k-points, cell with vacuum): 1.7 min (bands at 14 k-points) and 1.8 min (bands at 17 k-points) on 16 vCPUs (AMD EPYC).", "r²SCAN single point with band energies, 2 runs (19 atoms, bands at 1 k-point): 9 s (16 k-points) and 9 s (3×3×3 k-mesh) on 4 vCPUs (AMD EPYC).", "HSE06 single point with band energies (19 atoms, 16 k-points, bands at 1 k-point): 14 s on 16 vCPUs (AMD EPYC).", "HSE06 single point (57 atoms, 4 k-points, cell with vacuum): 71 s on 16 vCPUs (AMD EPYC).", "Together these used 12 vCPU-hours.", "These runs were for 4 cuts of its faces together."]}}